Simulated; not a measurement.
{"formula": "Ti2MnGa", "space_group": "P4/mmm", "property": "Bader charges", "method": {"name": "r²SCAN, with Bader's analysis of the density", "program": "our DFT code", "known_error": "In our tests on over 100 crystals, our DFT code's and VASP's mean charges of an element differed by 0.01 e in the median, and by about 0.3 e at most, in perchlorates, where our DFT code's match a calculation with all the electrons."}, "notes": ["A Bader charge is not an oxidation state: in a salt it's usually smaller, and in an alloy it also counts how the atoms share the space.", "Our own script averages the atoms' charges, and gives any maximum of the density on a bond between two like atoms of a non-metal or metalloid to those atoms.", "Electrons between the atoms, as in an electride, count as an atom's unless the density has a maximum there."], "values": {"mean_charges_e": {"Ti": 1.15, "Mn": -1.18, "Ga": -1.11}, "mean_basin_volumes_Å3": {"Ti": 10.6, "Mn": 16.7, "Ga": 19.1}}, "structure": {"cell": {"a": 3.064, "c": 6.057}, "sites": [["Ti", "2g", 0, 0, 0.2301], ["Mn", "1c", 0.5, 0.5, 0], ["Ga", "1d", 0.5, 0.5, 0.5]], "relaxed_in": "r²SCAN", "starting_structure": "a calculated one from the Open Quantum Materials Database"}, "ground_state": {"method": "r²SCAN", "program": "our DFT code", "energy_above_hull_meV_per_atom": 18, "magnetic_order": "none"}, "notes_on_the_results": {"notes": ["The remaining notes are on the crystal's structure and ground state.", "The crystal lies 18 meV per atom above another structure of this formula, one from the Materials Project in space group F-43m."]}, "run_times": {"this_property": ["Our DFT code, r²SCAN single point with Bader charges (4 atoms, 3,584 k-points): 21 s on 4 vCPUs (AMD EPYC)."]}}